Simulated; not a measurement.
{"formula": "Nb2V2CoNi", "space_group": "Amm2", "property": "altermagnetism and spin splitting", "method": {"name": "r²SCAN", "program": "dft", "known_error": "Its classing of a given order agreed with a second analysis for all 137 antiferromagnets in our tests, so it is as sure as the calculated order and structure."}, "notes": ["The remaining notes are on the crystal's structure and ground state.", "r²SCAN puts the magnetic metals Cr, Fe and Co too low in energy beside many of their compounds, so one that has been made can seem unstable, most of all where that element is among its competing phases.", "r²SCAN can give a metal moments that are too large, or that the real one lacks, and can choose the wrong order."], "values": {"is_altermagnet": false, "largest_spin_moment_within_a_sphere_μB": 1.06, "best_other_order_less_best_altermagnet_meV_per_magnetic_atom": -11}, "structure": {"cell": {"a": 8.001, "b": 4.906, "c": 8.471}, "sites": [["Nb", "4c", 0.1943, 0, 0], ["Nb", "4c", 0.3141, 0, 0.3337], ["V", "2a", 0, 0, 0.4909], ["V", "2b", 0.5, 0, 0.8107], ["V", "4d", 0, 0.2479, 0.2463], ["Co", "4c", 0.2547, 0, 0.6615], ["Ni", "4e", 0.5, 0.2449, 0.0624]], "relaxed_in": "r²SCAN", "starting_structure": "a calculated one, made by putting other elements into a structure from the Materials Project or the Crystallography Open Database and relaxing it with the learned potential PET-OMat"}, "ground_state": {"method": "r²SCAN", "program": "dft", "energy_above_hull_meV_per_atom": 24, "magnetic_order": "antiferromagnetic"}, "notes_on_the_results": {"notes": ["In the calculated order, spins are opposed in all of the Co–V2 pairs at 2.33 Å. An element's sites are numbered as they come in the structure. The real crystal's pattern can be another.", "It isn't an altermagnet, since a translation takes one spin's atoms to the other's, which makes the two spins' bands the same at every k-point. Of the orders that were searched, the best altermagnet lies 11 meV per magnetic atom higher. That compares the best order of each sort on the structure and k-points of the search's rougher runs, and so leaves out what each gains by relaxing."]}}